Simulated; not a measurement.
{"material": "amorphous Sr₀.₈Al₀.₂O₁.₁ on Si₃Ge", "family": "amorphous insulators on silicon, germanium and other cubic channels", "design": {"channel": "Si3Ge", "host": "Sr", "guest": "Al", "share": 0.2, "nitrogen": 0}, "what": "one cell of amorphous Sr₀.₈Al₀.₂O₁.₁", "formula": "Al10Sr40O55", "method": "Quenched from the melt with the learned potential PET-MAD, which also gave the vibrations, and relaxed with its cell in r²SCAN (our DFT code). The gap with vibrations is from one snapshot, so its difference from the gap at rest is noisy. A gap is at Γ. It passes over one filled level for every 20 anions, and up to as many empty ones that are spread over fewer than ten atoms. Our DFT code is version 0.2.0, and VASP is version 6.6.1, in our patched build r10. PET-MAD gives forces in two ways, as the gradient of its energy and by a quicker direct prediction, which needn't agree with it. This cell was quenched with the gradient, and the glasses in the method's own check against measurements with the direct forces. The optical permittivity is from r²SCAN in VASP.", "check_against_measurements": {"summary": "This method failed its check, against internal photoemission from one group on 12 channels and photoemission from seven groups on silicon. Between channels, a change in the insulator's conduction edge over the channel's valence edge was 0.68 eV off (root mean square), where 0.5 was allowed and predicting no change gives 0.70. A change of insulator was 0.69 eV off for electrons, against 0.64, and 0.87 for holes, against 0.92. Without silica, both were about twice as far off as predicting no change. Against internal photoemission, the conduction edges of insulators other than silica lay 0.5 eV too low on silicon, on average, and 0.5 eV too high on germanium. Barriers for holes were 0.7 eV too high on average, and Al₂O₃'s and HfO₂'s on silicon 0.9 to 2.3 eV too high. Nine of the alloy channels weren't compared, SiGe among them. The channel's gap, which the barrier for electrons subtracts, is unchecked, as are the density, the permittivity and the bonds.", "properties": {}}, "caveats": ["By our own rule, a cell is partly crystallised if its cations' strongest Bragg peak is over half a perfect crystal's. Glassy ones have 0.15 to 0.4 of it, and some lie between.", "The hybrid's gaps of these glasses can miss those of real films by about 2 eV either way. Silica's is 9.9 eV against a measured 8.9 (Afanas'ev and Stesmans, 2000)."], "quench_ps": 14.1, "partly_crystallised": false, "density_g_cm3": 4.202, "optical_permittivity_zz": 3.156, "gap_ev": {"r2scan": 3.192, "hse06": 4.147, "dielectric_dependent_pbe0": 5.452, "dielectric_dependent_pbe0_with_vibrations": 5.21}, "cations": {"Al": {"anions_around": 4.0, "median_bond_angstrom": 1.78}, "Sr": {"anions_around": 5.525, "median_bond_angstrom": 2.529}}, "largest_force_left_ev_angstrom": 0.031, "structure_from_learned_potential": {"lattice_angstrom": [[12.276, 0.0, 0.0], [0.0, 12.276, 0.0], [0.0, 0.0, 12.276]], "sites_fractional": [["O", 0.0716, 0.8394, 0.6539], ["Al", 0.5027, 0.7039, 0.9895], ["Sr", 0.0317, 0.2087, 0.0337], ["Sr", 0.0415, 0.4801, 0.9808], ["Al", 0.5482, 0.9641, 0.3758], ["O", 0.2871, 0.7809, 0.6595], ["O", 0.6679, 0.2172, 0.9299], ["Al", 0.2909, 0.3122, 0.49], ["Sr", 0.4889, 0.7445, 0.3096], ["O", 0.0443, 0.5453, 0.5849], ["Sr", 0.7127, 0.7462, 0.4879], ["O", 0.5938, 0.4058, 0.0286], ["Sr", 0.6134, 0.2765, 0.4029], ["Sr", 0.5027, 0.4323, 0.1987], ["O", 0.4771, 0.7721, 0.1149], ["O", 0.2306, 0.9682, 0.5338], ["Sr", 0.3223, 0.651, 0.8023], ["O", 0.808, 0.2589, 0.6623], ["O", 0.7816, 0.0235, 0.7703], ["Sr", 0.8441, 0.4615, 0.6155], ["O", 0.3255, 0.3812, 0.155], ["Sr", 0.777, 0.0495, 0.3327], ["Sr", 0.1102, 0.4059, 0.737], ["O", 0.1928, 0.0757, 0.2029], ["O", 0.545, 0.234, 0.2306], ["O", 0.1992, 0.0002, 0.7638], ["O", 0.0656, 0.7985, 0.3804], ["Sr", 0.0294, 0.7722, 0.0275], ["O", 0.633, 0.9198, 0.27], ["O", 0.7412, 0.5419, 0.4778], ["O", 0.6585, 0.9478, 0.9976], ["Sr", 0.7265, 0.8236, 0.852], ["Sr", 0.0077, 0.6671, 0.7469], ["Sr", 0.5052, 0.9665, 0.1207], ["O", 0.637, 0.4082, 0.7953], ["Sr", 0.6797, 0.9935, 0.6011], ["O", 0.1644, 0.3111, 0.9106], ["O", 0.814, 0.2254, 0.4283], ["Sr", 0.1305, 0.1354, 0.5626], ["O", 0.4495, 0.2925, 0.8621], ["Sr", 0.2255, 0.9786, 0.0178], ["Sr", 0.4787, 0.3559, 0.6786], ["O", 0.4368, 0.5436, 0.677], ["O", 0.2782, 0.2563, 0.625], ["O", 0.9269, 0.1757, 0.8515], ["O", 0.5404, 0.8579, 0.4746], ["Sr", 0.7016, 0.254, 0.1209], ["Al", 0.1367, 0.1645, 0.3023], ["O", 0.9297, 0.4833, 0.7946], ["Sr", 0.8228, 0.048, 0.9831], ["Sr", 0.9866, 0.927, 0.4982], ["Al", 0.6933, 0.5373, 0.3434], ["O", 0.1537, 0.5683, 0.8433], ["O", 0.8796, 0.3799, 0.0569], ["Sr", 0.1689, 0.6975, 0.5039], ["Sr", 0.1724, 0.4425, 0.2541], ["O", 0.9201, 0.7938, 0.8671], ["Sr", 0.2925, 0.1694, 0.8272], ["O", 0.9409, 0.106, 0.6173], ["O", 0.4945, 0.0333, 0.6868], ["Sr", 0.3292, 0.4176, 0.9688], ["Sr", 0.4754, 0.8356, 0.6684], ["O", 0.8565, 0.1258, 0.1625], ["O", 0.6462, 0.6693, 0.9826], ["O", 0.0475, 0.0828, 0.38], ["Sr", 0.2782, 0.6742, 0.1449], ["Al", 0.205, 0.8985, 0.6591], ["O", 0.4861, 0.7625, 0.8571], ["O", 0.2104, 0.4313, 0.4707], ["Al", 0.8912, 0.2253, 0.5452], ["O", 0.8022, 0.9152, 0.471], ["Sr", 0.5988, 0.601, 0.779], ["Sr", 0.2329, 0.9066, 0.3257], ["Al", 0.064, 0.4451, 0.4855], ["Sr", 0.0065, 0.9741, 0.1996], ["Al", 0.8561, 0.1402, 0.7342], ["Sr", 0.5513, 0.0708, 0.873], ["Sr", 0.9022, 0.3312, 0.2776], ["O", 0.0012, 0.3234, 0.5432], ["O", 0.431, 0.3404, 0.4779], ["O", 0.4, 0.6002, 0.9897], ["Sr", 0.7156, 0.7995, 0.1386], ["Sr", 0.3981, 0.0799, 0.5221], ["O", 0.0824, 0.2727, 0.2267], ["O", 0.4183, 0.9819, 0.3176], ["Sr", 0.9621, 0.6672, 0.2801], ["O", 0.5494, 0.5621, 0.3493], ["O", 0.0317, 0.0023, 0.0002], ["O", 0.7088, 0.4148, 0.2659], ["O", 0.3893, 0.0818, 0.0005], ["Al", 0.5815, 0.3326, 0.9065], ["Sr", 0.0036, 0.9622, 0.8046], ["O", 0.3113, 0.6781, 0.3546], ["O", 0.7503, 0.6412, 0.2612], ["O", 0.0926, 0.5907, 0.1315], ["Sr", 0.4045, 0.5441, 0.4803], ["O", 0.2422, 0.2113, 0.3974], ["O", 0.6672, 0.761, 0.6758], ["Sr", 0.7417, 0.5256, 0.0846], ["Sr", 0.3632, 0.1869, 0.1871], ["Sr", 0.8181, 0.3434, 0.8655], ["O", 0.1883, 0.8385, 0.1345], ["O", 0.0078, 0.4795, 0.3614], ["O", 0.5934, 0.083, 0.4425], ["O", 0.9033, 0.8163, 0.1567]]}, "structure_after_r2scan": {"lattice_angstrom": [[12.485, 0.174, -0.098], [0.174, 12.218, 0.025], [-0.098, 0.025, 12.059]], "sites_fractional": [["O", 0.0756, 0.8382, 0.6524], ["Al", 0.5087, 0.694, 0.9905], ["Sr", 0.0335, 0.204, 0.0311], ["Sr", 0.0422, 0.4762, 0.9822], ["Al", 0.5436, 0.9693, 0.3737], ["O", 0.2875, 0.7759, 0.6609], ["O", 0.674, 0.2177, 0.9308], ["Al", 0.2845, 0.3133, 0.492], ["Sr", 0.4908, 0.7433, 0.3126], ["O", 0.0394, 0.5487, 0.5827], ["Sr", 0.7096, 0.7497, 0.4882], ["O", 0.6151, 0.4121, 0.0239], ["Sr", 0.6079, 0.2837, 0.4003], ["Sr", 0.4994, 0.4464, 0.1758], ["O", 0.4826, 0.7635, 0.1165], ["O", 0.2351, 0.9703, 0.5402], ["Sr", 0.3282, 0.6438, 0.802], ["O", 0.8111, 0.2626, 0.6623], ["O", 0.7851, 0.0242, 0.769], ["Sr", 0.8463, 0.4632, 0.6175], ["O", 0.3209, 0.3908, 0.1517], ["Sr", 0.7687, 0.0485, 0.3341], ["Sr", 0.1127, 0.3934, 0.7353], ["O", 0.1904, 0.0755, 0.1996], ["O", 0.54, 0.2473, 0.2237], ["O", 0.1996, 0.9901, 0.7764], ["O", 0.0682, 0.804, 0.3754], ["Sr", 0.0319, 0.7767, 0.0344], ["O", 0.6278, 0.9205, 0.27], ["O", 0.7279, 0.5427, 0.4881], ["O", 0.6579, 0.9485, 0.9964], ["Sr", 0.7344, 0.8208, 0.8551], ["Sr", 0.0197, 0.6612, 0.7503], ["Sr", 0.4988, 0.9582, 0.1144], ["O", 0.6386, 0.4073, 0.7883], ["Sr", 0.6738, 0.9914, 0.6048], ["O", 0.1657, 0.2957, 0.9076], ["O", 0.8098, 0.2232, 0.4267], ["Sr", 0.1285, 0.1354, 0.5622], ["O", 0.4573, 0.2947, 0.8662], ["Sr", 0.2217, 0.9831, 0.0147], ["Sr", 0.4824, 0.3524, 0.6777], ["O", 0.4399, 0.5422, 0.6719], ["O", 0.2692, 0.2588, 0.6289], ["O", 0.9246, 0.1748, 0.8554], ["O", 0.5371, 0.8649, 0.4767], ["Sr", 0.7012, 0.2578, 0.126], ["Al", 0.1376, 0.1649, 0.3009], ["O", 0.936, 0.4835, 0.7999], ["Sr", 0.8189, 0.0512, 0.9844], ["Sr", 0.9846, 0.9289, 0.4983], ["Al", 0.6887, 0.5364, 0.3479], ["O", 0.1692, 0.5481, 0.8458], ["O", 0.8874, 0.3789, 0.0593], ["Sr", 0.1704, 0.6976, 0.5036], ["Sr", 0.167, 0.4438, 0.2532], ["O", 0.9268, 0.7889, 0.8664], ["Sr", 0.3017, 0.1594, 0.8212], ["O", 0.9433, 0.1063, 0.6182], ["O", 0.4876, 0.044, 0.6909], ["Sr", 0.3185, 0.4136, 0.9583], ["Sr", 0.4694, 0.8427, 0.6731], ["O", 0.8554, 0.1251, 0.1675], ["O", 0.6523, 0.6686, 0.9824], ["O", 0.0488, 0.0875, 0.3801], ["Sr", 0.282, 0.6657, 0.1423], ["Al", 0.206, 0.8957, 0.6633], ["O", 0.4821, 0.753, 0.8574], ["O", 0.2029, 0.4331, 0.4697], ["Al", 0.8902, 0.2261, 0.5436], ["O", 0.8018, 0.9142, 0.4745], ["Sr", 0.6002, 0.6018, 0.7712], ["Sr", 0.2364, 0.9035, 0.3214], ["Al", 0.0582, 0.4469, 0.4832], ["Sr", 0.0019, 0.978, 0.2036], ["Al", 0.8565, 0.1409, 0.7344], ["Sr", 0.5527, 0.0801, 0.8771], ["Sr", 0.9044, 0.324, 0.2771], ["O", 0.997, 0.3246, 0.5396], ["O", 0.4224, 0.3349, 0.4801], ["O", 0.4144, 0.5852, 0.9956], ["Sr", 0.7136, 0.8009, 0.1408], ["Sr", 0.395, 0.0854, 0.5168], ["O", 0.084, 0.2749, 0.2235], ["O", 0.4158, 0.9897, 0.3125], ["Sr", 0.9582, 0.671, 0.2845], ["O", 0.5452, 0.5542, 0.3454], ["O", 0.027, 0.9968, 0.0034], ["O", 0.7136, 0.4171, 0.2673], ["O", 0.3876, 0.082, 0.9994], ["Al", 0.5885, 0.3363, 0.9049], ["Sr", 0.003, 0.9596, 0.805], ["O", 0.3129, 0.6833, 0.3527], ["O", 0.7435, 0.6471, 0.2736], ["O", 0.09, 0.5957, 0.1303], ["Sr", 0.4027, 0.5398, 0.4744], ["O", 0.2406, 0.2106, 0.3981], ["O", 0.6621, 0.7727, 0.6784], ["Sr", 0.7526, 0.5275, 0.0915], ["Sr", 0.3624, 0.1917, 0.1879], ["Sr", 0.8191, 0.3463, 0.8686], ["O", 0.1998, 0.8348, 0.1265], ["O", 0.0013, 0.4813, 0.3566], ["O", 0.5901, 0.0871, 0.4407], ["O", 0.8989, 0.8198, 0.1595]]}, "run_times": ["r²SCAN and HSE06 on the channel's crystal in our DFT code (8 atoms): 120 s on 16 vCPUs (Intel Xeon).", "melt and quench of the insulator on the channel with PET-MAD, 10 runs (230 atoms): 908 to 1,190 s each on 16 vCPUs (AMD EPYC, Intel Xeon).", "r²SCAN relaxation of the stack in our DFT code, 10 runs (230 atoms): 244 to 304 s each on 16 vCPUs (AMD EPYC, Intel Xeon).", "melt, quench and vibrations of the glass with PET-MAD, on its energy's gradient, 6 runs (105 atoms): 1,636 to 2,085 s each on 4 vCPUs (Intel Xeon).", "r²SCAN relaxation of the glass in our DFT code, 6 runs (105 atoms): 107 to 632 s each on 16 vCPUs (AMD EPYC, Intel Xeon).", "levels of the glass in our DFT code, once with HSE06 and twice with dielectric-dependent PBE0, 6 runs (105 atoms): 233 to 702 s each on 16 vCPUs (AMD EPYC, Intel Xeon)."]}